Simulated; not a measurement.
{"property": "formation energy and charge levels of a defect in a 2D semiconductor or insulator", "host": "monolayer WS₂ (2H) under 2% biaxial compression", "formula": "WS2", "defect": "Sb on a site of S", "symbol": "Sb_S", "series": ["Atoms on a site of S, in monolayer WS₂ under 2% biaxial compression, with what is put in changing", "Sb_S in monolayer WS₂, with the biaxial strain changing"], "method": "Plane-wave PAW DFT in our DFT code, on a free-standing monolayer that repeats only in its plane, with no symmetry and no vibrations. r²SCAN+rVV10 made 61 rough relaxations in a cell of 48 sites at one k-point, from different sites, remade bonds, random moves and net spins, and from the lowest neutral shapes among 120 relaxations in a learned potential. The search had no starts from the learned potential PET-MAD. In 3,051 other cases its starts gave a neutral form over 0.1 eV (4% of a typical gap) below the other first starts' in 1.0%, and such a form of another defect in 2.4%. That test covered only neutral states. r²SCAN+rVV10 relaxed the lowest few at each charge in the main cell of 108 sites at Γ, and HSE06, which has no dispersion here, relaxed the lowest few of those, and each charge's shape at the next. r²SCAN+rVV10 also tried HSE06's lowest. rev-vdW-DF2 relaxed only r²SCAN+rVV10's lowest, or failing that HSE06's. Each of these three functionals has its own lattice, which is strained and held. Forces were brought under 0.025 eV/Å. The charges from −2 to +2 were tried. The screened hybrid is a single point on HSE06's structure. It is r²SCAN with a share of exact exchange that follows the sheet's calculated screening, from 7% at short range to 100% at long range. Spin–orbit coupling is only in the values that name it, which are single points with any moment along the normal. Each listed charge's lowest state in the main cell was tested by our DFT code's search for lower electronic states. A charged cell is corrected to a lone defect by our own form of the dielectric-slab correction (after Komsa and others, Phys. Rev. X 4, 031044), with r²SCAN+rVV10's static polarisabilities and the far atoms' potentials.", "lab_check_and_known_error": "This kind missed its lab check for levels, sites and ionisation energies, and passed it for the type of doping. The levels were measured by tunnelling in Mo and W dichalcogenides on substrates, while these sheets are free, and are themselves uncertain by 0.1 to 0.35 eV. With spin–orbit shifts added, HSE06's one-electron levels missed 21 measured depths by 0.30 eV on average (14% of the gap, against a mark of 10%), mostly by being shallower, and ordered 87% of clearly different pairs rightly. Its charge transition levels missed 12 by 0.29 eV (15%), the screened hybrid's by 0.27 (14%), and both ordered only 55% rightly. HSE06 had the measured type of doping in 24 of 26 cases, and the site, shape or spin in 10 of 14, some of them measured on thicker crystals, and two hosts' ionisation energies missed by 3% on average. Before doubtful measurements were set aside those were 25 of 29, 10 of 15 and, for three hosts, 6%. No formation energy was checked against a measurement. In r²SCAN+rVV10, and mostly in Mo and W dichalcogenides, a cell about twice as large moved formation energies and levels by 0.02 eV on average (under 1% of the mean energy or gap), though a shallow carrier's can move by 0.2. In that functional VASP repeated 49 formation energies to 0.02 eV on average (0.7% of their mean size), and 99 levels to under 0.01 eV (0.3% of the gap). In 59 cases from across this kind, a search with three times the starts found an HSE06 state that was over 0.1 eV lower (4% of a typical gap) at 10 of 195 charges, by up to 0.85 eV, though at none in a Mo or W dichalcogenide.", "definitions": "A defect counts as named while its guests stay near their sites and no other atom leaves its own by most of a bond. Other defects of the same atoms, such as swaps, weren't searched in full. Charge transition levels are thermodynamic, between the lowest shapes and spins found at each charge, and include the weakly screened energy of charging a sheet in vacuum. Of the band gaps, only the screened hybrid's and G₀W₀'s have that energy too, so a level just beyond another method's edge (a negative depth) can be inside a free sheet's gap. The screened hybrid's depths can be a few tenths of an eV too large, as its gap is mostly wider than G₀W₀'s and lacks spin–orbit coupling. A substrate or a dielectric would narrow the gap, and make donors and acceptors shallower. A carrier spreads over the cell if its mean weight on the outer half of the atoms is over 60% of that on all. A charge that is only such a carrier isn't counted, and a method that doesn't hold a charge has no value for its levels. A defect that is positive at mid-gap acts as a donor, and one that is negative as an acceptor, while a neutral one may still be a deep trap. There two charges are given where a level lies within 0.1 eV, and a neutral defect's spread carrier counts as given up. The screening length is 2π times the in-plane polarisability. One-electron levels are Kohn–Sham eigenvalues above that method's valence band, aligned by the far atoms with no charge correction. They're among the ten bands on either side of the last filled one, less those that spread over the cell. Without spin or spin–orbit coupling each holds two electrons. HSE06's solid reservoirs have r²SCAN+rVV10's cells, which are scaled to its own minimum unless they hold layers, chains or molecules. In a limit that is rich in one of the host's elements, the monolayer sets the other's, and no further compound is considered. A method in which the monolayer is unstable against its elements has no such limits. Heights count from the bent sheet, and nearest atoms are in Å from the defect's middle, with z along the normal. Moments are Hirshfeld's. A small v is a vacancy.", "notes": ["At the charge +2, HSE06 didn't hold a further hole at the defect.", "At the charge -2, r²SCAN+rVV10 didn't hold a further electron at the defect."], "host_values": {"lattice_constants_Å": {"HSE06": [3.096], "r²SCAN+rVV10": [3.107], "rev-vdW-DF2": [3.11]}, "bonds_in_HSE06_Å": {"W–S": [2.39]}, "band_gap_eV": {"HSE06": 2.55, "screened hybrid": 3.12, "r²SCAN+rVV10": 2.11, "rev-vdW-DF2": 1.87, "r²SCAN+rVV10 with spin–orbit coupling": 1.76}, "valence_band_from_the_vacuum_eV": {"HSE06": -6.03, "screened hybrid": -6.36, "r²SCAN+rVV10": -5.87, "rev-vdW-DF2": -5.84, "r²SCAN+rVV10 with spin–orbit coupling": -5.65}, "static_screening_length_in_r²SCAN+rVV10_Å": 36.9, "formation_energy_eV_per_formula_unit": {"HSE06": -2.7, "r²SCAN+rVV10": -2.5, "rev-vdW-DF2": -2.45}}, "formation_energy_when_neutral_eV": {"from solid Sb (R-3m) and α-S": {"HSE06": 2.93, "r²SCAN+rVV10": 2.94, "rev-vdW-DF2": 2.79}, "on the two limits": "They are lower bounds, since a guest's own compounds with the host's elements may form first, which can raise them by several eV.", "W-rich, with Sb from solid Sb (R-3m)": {"HSE06": 1.58, "r²SCAN+rVV10": 1.69, "rev-vdW-DF2": 1.57}, "S-rich, with Sb from solid Sb (R-3m)": {"HSE06": 2.93, "r²SCAN+rVV10": 2.94, "rev-vdW-DF2": 2.79}}, "charge_with_the_Fermi_level_at_mid_gap": {"HSE06": "-1", "screened hybrid": "-1", "r²SCAN+rVV10": "-1", "rev-vdW-DF2": "-1"}, "charges_stable_within_the_gap": {"HSE06": [0, -1], "screened hybrid": [1, 0, -1]}, "charge_transition_levels": [{"transition": "(+1/0)", "from_the_vacuum_eV": {"HSE06": -6.05, "screened hybrid": -6.05, "r²SCAN+rVV10": -6.03, "rev-vdW-DF2": -6.05, "r²SCAN+rVV10 with spin–orbit coupling": -6.0}, "above_the_valence_band_eV": {"HSE06": -0.02, "screened hybrid": 0.31, "r²SCAN+rVV10": -0.16, "rev-vdW-DF2": -0.2, "r²SCAN+rVV10 with spin–orbit coupling": -0.35}, "below_the_conduction_band_eV": {"HSE06": 2.57, "screened hybrid": 2.81, "r²SCAN+rVV10": 2.27, "rev-vdW-DF2": 2.08, "r²SCAN+rVV10 with spin–orbit coupling": 2.11}}, {"transition": "(0/-1)", "from_the_vacuum_eV": {"HSE06": -5.02, "screened hybrid": -5.02, "r²SCAN+rVV10": -5.02, "rev-vdW-DF2": -5.06, "r²SCAN+rVV10 with spin–orbit coupling": -4.99}, "above_the_valence_band_eV": {"HSE06": 1.01, "screened hybrid": 1.34, "r²SCAN+rVV10": 0.85, "rev-vdW-DF2": 0.79, "r²SCAN+rVV10 with spin–orbit coupling": 0.67}, "below_the_conduction_band_eV": {"HSE06": 1.54, "screened hybrid": 1.78, "r²SCAN+rVV10": 1.26, "rev-vdW-DF2": 1.09, "r²SCAN+rVV10 with spin–orbit coupling": 1.09}}], "agreement_of_the_methods": "HSE06, r²SCAN+rVV10 and rev-vdW-DF2 agree on the sign of the formation energy from the elements, and span 0.15 eV, or 5% of the largest. HSE06, screened hybrid, r²SCAN+rVV10 and rev-vdW-DF2 agree on its charge at mid-gap. From the vacuum, the 4 functionals' (+1/0) levels span 0.02 eV, or 1% of HSE06's gap. From the vacuum, the 4 functionals' (0/-1) levels span 0.04 eV, or 2% of HSE06's gap.", "states": [{"charge": 1, "method": "HSE06", "net_spin_μB": 2, "structure": "One Sb lies 0.63 Å outwards from a site of S, with 3 W at 2.84 Å.", "largest_moments_μB": ["Sb 0.53", "W 0.21", "W 0.21", "W 0.21"], "Bader_charges_e": ["Sb +0.37"], "one_electron_levels_in_the_gap_eV": {"HSE06": ["2.32 (×2): up, empty, 46% on W, 43% on S, 11% on Sb", "0.61 (×2): down, empty, 46% on W, 30% on S, 24% on Sb"], "r²SCAN+rVV10 with spin–orbit coupling": ["0.04: empty", "0.18: empty"]}, "charge_correction_eV": 0.84, "nearest_atoms": ["Sb 0.00 0.00 2.19", "W -1.53 0.88 -0.03", "W 0.00 -1.76 -0.03", "W 1.53 0.88 -0.03", "S -1.54 2.67 1.57", "S 1.54 -2.67 1.57", "S 3.08 0.00 1.57", "S 1.54 2.67 1.57", "S -3.08 0.00 1.57", "S -1.55 -2.67 1.57", "S 0.00 0.00 -1.61"], "next_states_found": [{"higher_by_eV": {"HSE06": 0.08}, "net_spin_μB": 0, "structure": "One Sb lies 0.61 Å outwards and 0.05 Å sideways from a site of S, with 3 W at 2.79 and 2.84 (×2) Å."}]}, {"charge": 0, "method": "HSE06", "net_spin_μB": 1, "structure": "One Sb lies 0.56 Å outwards from a site of S, with 3 W at 2.76 and 2.79 (×2) Å.", "largest_moments_μB": ["Sb 0.26", "W 0.19", "W 0.18"], "Bader_charges_e": ["Sb +0.22"], "one_electron_levels_in_the_gap_eV": {"HSE06": ["0.10 (×2): up, filled, 58% on W, 30% on S, 12% on Sb", "0.17: down, filled, 54% on W, 30% on S, 16% on Sb", "0.86: down, empty, 46% on W, 30% on S, 24% on Sb"], "r²SCAN+rVV10 with spin–orbit coupling": ["0.03: filled", "0.33: empty"]}, "nearest_atoms": ["Sb 0.00 0.00 2.15", "W -1.59 0.84 0.01", "W -0.07 -1.79 0.01", "W 1.54 0.89 0.03", "S 1.51 -2.67 1.59", "S -1.56 2.64 1.59", "S -1.60 -2.70 1.59", "S -3.14 -0.04 1.59", "S -0.02 -0.01 -1.54", "S 1.55 2.68 1.60", "S 3.10 0.00 1.60"]}, {"charge": -1, "method": "HSE06", "net_spin_μB": 0, "structure": "One Sb lies 0.50 Å outwards from a site of S, with 3 W at 2.74 Å.", "Bader_charges_e": ["Sb +0.08"], "one_electron_levels_in_the_gap_eV": {"HSE06": ["0.39 (×2): filled, 50% on W, 30% on S, 20% on Sb"], "r²SCAN+rVV10 with spin–orbit coupling": ["0.15 (×2): filled", "0.30 (×2): filled"]}, "charge_correction_eV": 0.82, "nearest_atoms": ["Sb 0.00 0.00 2.11", "W 0.00 -1.81 0.06", "W -1.56 0.90 0.06", "W 1.56 0.90 0.06", "S 0.00 0.00 -1.48", "S 1.56 -2.70 1.61", "S 3.12 0.00 1.61", "S -1.56 -2.70 1.61", "S -1.56 2.70 1.61", "S 1.56 2.70 1.61", "S -3.12 0.00 1.61"]}], "run_times": ["r²SCAN+rVV10 single point in our DFT code (48 atoms): 15 s on 4 vCPUs (AMD EPYC).", "r²SCAN+rVV10 rough relaxations of the search, up to eight in turn, in our DFT code, 15 runs (48 atoms): 25 to 2,440 s each on 4 vCPUs (AMD EPYC 9755).", "relaxations with a learned potential, and not DFT (48 atoms): 4 s on one shared H100.", "r²SCAN+rVV10 single point in our DFT code, 5 runs (108 atoms): 39 to 95 s each on 16 vCPUs (AMD EPYC 9755, Intel Xeon).", "r²SCAN+rVV10 relaxation in our DFT code, 6 runs (108 atoms): 59 to 156 s each on 16 vCPUs (AMD EPYC 9755).", "HSE06 single point in our DFT code (108 atoms): 9 s on one H200.", "HSE06 relaxation in our DFT code, 6 runs (108 atoms): 11 to 29 s each on one H100.", "HSE06 search for a lower electronic state in our DFT code, 4 runs (108 atoms): 27 to 44 s each on one H100.", "r²SCAN+rVV10 search for a lower electronic state in our DFT code, 4 runs (108 atoms): 314 to 954 s each on 16 vCPUs (AMD EPYC 9755).", "screened hybrid single point in our DFT code (108 atoms): 482 s on 16 vCPUs (AMD EPYC).", "screened hybrid single point with a search for a lower electronic state in our DFT code, 3 runs (108 atoms): 30 to 86 s each on one H100.", "rev-vdW-DF2 single point in our DFT code (108 atoms): 51 s on 16 vCPUs (AMD EPYC 9755).", "rev-vdW-DF2 relaxation with a search for a lower electronic state in our DFT code, 3 runs (108 atoms): 90 to 200 s each on 16 vCPUs (AMD EPYC 9755).", "r²SCAN+rVV10 spin–orbit single point in our DFT code (108 atoms): 10 s on one H100.", "r²SCAN+rVV10 spin–orbit single point with a search for a lower electronic state in our DFT code, 3 runs (108 atoms): 16 to 31 s each on one H100."]}